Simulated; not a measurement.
{"formula": "BiMg2MnO6", "space_group": "Cmcm", "property": "band gap", "method": {"name": "HSE06, without phonons or spin–orbit coupling, but for the values that name the coupling", "program": "dft", "known_error": "In our tests on 44 magnetic insulators of 3d metals, HSE06 missed the measured gap, mostly an edge of absorption, by 0.7 eV on average, and was usually too wide."}, "notes": ["Whether the gap is direct is judged in the zone of the magnetic cell, which is twice as large as the crystal's primitive cell and folds its bands.", "Excitations within a partly filled d shell can absorb light far below this gap.", "That is with the moments along c, and is only an estimate, since a magnet's band edges may be other states in the two methods.", "The remaining notes are on the crystal's structure and ground state.", "r²SCAN+U can choose the wrong magnetic order, or give one to a crystal that really has none."], "caution": "The crystal's structure or ground state is in some doubt; see the notes after the results.", "structure": {"cell": {"a": 7.913, "b": 12.197, "c": 5.409}, "sites": [["Bi", "4c", 0, 0.0941, 0.25], ["Mg", "8g", 0.1942, 0.4104, 0.25], ["Mn", "4c", 0, 0.6965, 0.25], ["O", "8e", 0.1687, 0, 0], ["O", "8f", 0, 0.3839, 0.0082], ["O", "8g", 0.1738, 0.7729, 0.25]], "relaxed_in": "r²SCAN+U (U = 1.7 eV on Mn)", "starting_structure": "a calculated one from the Open Quantum Materials Database"}, "values": {"band_gap_eV": 3.51, "gap_type": "indirect, but nearly direct", "least_direct_gap_eV": 3.53, "band_gap_with_spin_orbit_eV": 3.51, "sizes_of_the_largest_moments_within_atomic_spheres_μB": {"Mn": 1.5}}, "ground_state": {"method": "r²SCAN+U", "program": "dft", "energy_above_hull_meV_per_atom": 135, "band_gap_eV": 2.11, "band_gap_with_spin_orbit_eV": 2.11, "magnetic_order": "antiferromagnetic", "kind_of_order_is_decided_in_this_method": false}, "notes_on_the_results": {"notes": ["Spin–orbit coupling doesn't change the gap in r²SCAN+U on this structure, and so is taken not to change HSE06's.", "The remaining notes are on the crystal's structure and ground state.", "The magnetic order is undecided, since the lowest states are too close to rank with confidence.", "The gap depends on the order: in r²SCAN+U and on the same k-points, another state, with a net moment of 2.0 μB per formula unit, has a gap that is 0.44 eV narrower."]}, "run_times": {"this_property": ["HSE06 single point with band energies (40 atoms, 18 k-points, bands at 7 k-points, spin-polarised): 81 s on 32 vCPUs (AMD EPYC)."]}}